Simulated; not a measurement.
{"formula": "Bi2NbO5F", "space_group": "Pca2_1", "property": "band gap", "method": {"name": "HSE06, without phonons or spin–orbit coupling, but for the values that name the coupling", "program": "dft", "known_error": "In our tests on 25 oxides of early transition metals to which it gave 2 to 4 eV, HSE06 missed the measured gap, mostly an edge of absorption, by 0.4 eV on average, and was usually too wide."}, "notes": ["The change that spin–orbit coupling makes to the gap is from HSE06 made self-consistent with it.", "HSE06's band edges weren't searched for again with the coupling, so its gap with that may really be narrower."], "caution": "The crystal's structure or ground state is in some doubt; see the notes after the results.", "structure": {"cell": {"a": 5.422, "b": 16.678, "c": 5.421}, "sites": [["Bi", "4a", 0.0035, 0.0757, 0], ["Bi", "4a", 0.0241, 0.5769, 0.463], ["Nb", "4a", 0.0099, 0.7495, 0.0049], ["O", "4a", 0.0726, 0.6399, 0.0295], ["O", "4a", 0.2129, 0.7818, 0.3066], ["O", "4a", 0.219, 0.2495, 0.2388], ["O", "4a", 0.2397, 0.5005, 0.733], ["O", "4a", 0.2486, 0.9963, 0.7582], ["F", "4a", 0.0476, 0.1205, 0.5166]], "relaxed_in": "r²SCAN", "starting_structure": "a calculated one from the Alexandria database"}, "values": {"band_gap_eV": 3.64, "gap_type": "direct", "valence_top_at": "Γ", "conduction_bottom_at": "Γ", "least_direct_gap_eV": 3.64, "band_gap_with_spin_orbit_eV": 3.38, "least_direct_gap_with_spin_orbit_eV": 3.38}, "ground_state": {"method": "r²SCAN", "program": "dft", "energy_above_hull_meV_per_atom": 0, "band_gap_eV": 2.71, "band_gap_with_spin_orbit_eV": 2.5, "magnetic_order": "none"}, "notes_on_the_results": {"notes": ["The remaining notes are on the crystal's structure and ground state.", "The ground state's band edges weren't searched for again with spin–orbit coupling, so its gap with that may be too wide."]}, "run_times": {"this_property": ["HSE06 single point with band energies (36 atoms, 18 k-points, bands at 4 k-points): 62 s on 16 vCPUs (AMD EPYC).", "HSE06 single point (36 atoms, 9 k-points): 32 s on 16 vCPUs (AMD EPYC).", "HSE06+SOC single point (36 atoms, 9 k-points): 2.0 min on 32 vCPUs (AMD EPYC).", "Together these used 90 vCPU-minutes."]}}